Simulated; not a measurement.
{"formula": "CaTa2O6", "space_group": "Pm-3", "property": "band gap", "method": {"name": "HSE06, without phonons or spin–orbit coupling, but for the values that name the coupling", "program": "dft", "known_error": "In our tests on 25 oxides of early transition metals to which it gave 2 to 4 eV, HSE06 missed the measured gap, mostly an edge of absorption, by 0.4 eV on average, and was usually too wide."}, "notes": ["The change that spin–orbit coupling makes to the gap is from HSE06 made self-consistent with it.", "The remaining notes are on the crystal's structure and ground state.", "A real form can lie above another if it is made at high pressure or temperature. DFT can also misrank two forms, as r²SCAN puts rutile above anatase, and hcp Co above bcc."], "caution": "The crystal's structure or ground state is in some doubt; see the notes after the results.", "structure": {"cell": {"a": 7.781}, "sites": [["Ca", "1a", 0, 0, 0], ["Ca", "3c", 0, 0.5, 0.5], ["Ta", "8i", 0.2508, 0.2508, 0.2508], ["O", "12j", 0, 0.2226, 0.2747], ["O", "12k", 0.5, 0.2895, 0.2173]], "relaxed_in": "r²SCAN", "starting_structure": "a calculated one from the Materials Project"}, "values": {"band_gap_eV": 3.99, "gap_type": "direct", "valence_top_at": "Γ", "conduction_bottom_at": "Γ", "least_direct_gap_eV": 3.99, "band_gap_with_spin_orbit_eV": 3.87, "least_direct_gap_with_spin_orbit_eV": 3.87}, "measured": ["Measured on CaTa2O6 (phase not stated): band gap 4.0 eV."], "ground_state": {"method": "r²SCAN", "program": "dft", "energy_above_hull_meV_per_atom": 87, "band_gap_eV": 3.0, "band_gap_with_spin_orbit_eV": 2.86, "magnetic_order": "none"}, "notes_on_the_results": {"notes": ["The remaining notes are on the crystal's structure and ground state.", "The crystal lies 87 meV per atom above another structure of this formula, a measured one (COD 9012587) in space group Pnma.", "The ground state's band edges weren't searched for again with spin–orbit coupling, so its gap with that may be too wide."]}, "run_times": {"this_property": ["HSE06 single point (36 atoms, 3×3×3 k-mesh): 25 s on 16 vCPUs (AMD EPYC).", "HSE06+SOC single point (36 atoms, 3×3×3 k-mesh): 2.7 min on 32 vCPUs (Intel Xeon).", "Together these used 93 vCPU-minutes."]}}